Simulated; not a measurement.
{"material": "β-Al₀.₅Ga₁.₅O₃/β-Al₁.₂₅In₀.₅Ga₀.₂₅O₃ on β-Al₁.₂₅In₀.₅Ga₀.₂₅O₃(001)", "family": "junctions of β-Ga₂O₃'s alloys", "design": {"substrate": "beta-Al1.25In0.5Ga0.25O3", "face": "001", "first": "beta-Al0.5Ga1.5O3", "second": "beta-Al1.25In0.5Ga0.25O3"}, "junction": "β-Al₀.₅Ga₁.₅O₃/β-Al₁.₂₅In₀.₅Ga₀.₂₅O₃ on β-Al₁.₂₅In₀.₅Ga₀.₂₅O₃(001)", "structure": "β-gallia", "substrate": "β-Al₁.₂₅In₀.₅Ga₀.₂₅O₃", "face": "(001)", "method": {"program": "dft", "version": "0.2.0 for most permittivities and relaxations of superlattices", "settings": "PAW at 520 eV. Each layer is relaxed in r²SCAN as a strained bulk crystal. Its band edges are those of a dielectric-dependent hybrid, which is PBE0 with its share of exact exchange set once to the inverse of the layer's electronic permittivity in r²SCAN. r²SCAN adds the shifts from a finer k-mesh and from spin–orbit coupling. The potentials at the atoms of an r²SCAN superlattice line up the two layers, whose middles are held while the interfaces relax, and the barriers are the mean of its two interfaces'."}, "check_against_measurements": {"summary": "The barrier for electrons was compared with 10 measured junctions of β-(Al,Ga)₂O₃ on β-Ga₂O₃ (Bhuiyan et al., 2020, 2021 and 2023; Wakabayashi et al., 2018), each a valence offset from photoemission plus measured gaps, with up to 52% Al, which was rounded to eighths. Its mean error was 0.07 eV in a value and 0.12 eV in a change between two junctions, but nine of the ten come from one laboratory and are uncertain by 0.15 to 0.2 eV, and four are on (100), which isn't offered here since its calculated value depends by up to 0.2 eV on where the alloy's cell is cut. The barrier for holes, on which the type of alignment rests, failed its check, and the face's effect, alloys with In or more Al, other substrates and the gaps are unchecked.", "properties": {"barrier for electrons": {"bar": "met", "least_change_taken_as_resolved": "0.2 eV"}}, "failed": {"barrier for holes": "an error in a change of 0.133 eV, against a bar of 0.06 and 0.125 for predicting no change"}}, "warnings": "An alloy is one small ordered cell, the interfaces are undoped, and the atoms don't vibrate. Whether a layer could be grown, or would relax its strain, separate or take another structure, is untested.", "definitions": "The barrier for electrons is the second layer's conduction edge less the first's, and that for holes is the first's valence edge less the second's. Of the four methods, the last is the result, and the only one that the check against measurements speaks of. The substrate only sets the lattice in the plane. Strain is positive under tension, against a lattice that in an alloy is interpolated linearly between calculated ones.", "barriers_from_the_first_layer_into_the_second_eV": {"r²SCAN": {"electrons": 0.131, "holes": -0.012}, "HSE06": {"electrons": 0.056, "holes": 0.009}, "dielectric-dependent hybrid": {"electrons": 0.125, "holes": 0.164}, "that hybrid with spin–orbit coupling": {"electrons": 0.125, "holes": 0.165}}, "calculated_alignment": "straddling (type I)", "layers": [{"material": "β-Al₀.₅Ga₁.₅O₃", "is_an_ordered_model_of_an_alloy": true, "strains_along_the_cell_vectors_in_the_plane_percent": [1.62, 1.5], "principal_strains_in_the_plane_percent": [1.5, 1.62], "strain_along_the_growth_percent": -0.92, "mean_bonds_A": {"Al–O": 1.957, "Ga–O": 2.004, "Ga–O in tetrahedra": 1.852}, "electronic_permittivity_r2scan": 3.58, "share_of_exact_exchange": 0.279, "orbitals_of_the_edges_r2scan": {"valence": {"O 2p": 0.985, "Ga 3d": 0.01}, "conduction": {"O 2s": 0.303, "O 2p": 0.045, "Al 3s": 0.078, "Ga 4s": 0.564, "Ga 4p": 0.008}}, "gap_eV": {"r²SCAN": 3.145, "HSE06": 4.27, "dielectric-dependent hybrid": 5.29, "that hybrid with spin–orbit coupling": 5.291}, "structure_before_relaxing_A": {"symbols": ["O", "O", "O", "O", "O", "O", "O", "O", "O", "O", "O", "O", "Al", "Ga", "Al", "Ga", "Ga", "Ga", "Ga", "Ga"], "cell": [[12.339, 0.0, 0.0], [0.0, 3.052, 0.0], [-1.368263, 0.0, 5.541333]], "positions": [[1.885426, 0.0, 0.609547], [8.054926, 1.526, 0.609547], [5.768501, 0.0, 1.424123], [11.938001, 1.526, 1.424123], [9.606422, 0.0, 2.421562], [3.436922, 1.526, 2.421562], [1.364315, 0.0, 3.11977], [7.533815, 1.526, 3.11977], [5.202237, 0.0, 4.11721], [-0.967263, 1.526, 4.11721], [9.085311, 0.0, 4.931786], [2.915811, 1.526, 4.931786], [7.714106, 0.0, 1.739979], [1.544606, 1.526, 1.739979], [3.256632, 0.0, 3.801354], [9.426132, 1.526, 3.801354], [10.947996, 0.0, 1.135973], [4.778496, 1.526, 1.135973], [0.022741, 0.0, 4.40536], [6.192241, 1.526, 4.40536]]}, "structure_after_relaxing_A": {"symbols": ["O", "O", "O", "O", "O", "O", "O", "O", "O", "O", "O", "O", "Al", "Ga", "Al", "Ga", "Ga", "Ga", "Ga", "Ga"], "cell": [[12.339, 0.0, 0.0], [0.0, 3.052, 0.0], [-1.412598, 0.0, 5.541581]], "positions": [[1.86657, -0.0, 0.607676], [7.958628, 1.526, 0.631342], [5.815063, 0.0, 1.440657], [11.944883, 1.526, 1.445271], [9.51031, -0.0, 2.368236], [3.440239, 1.526, 2.446933], [1.416093, 0.0, 3.173345], [7.486163, 1.526, 3.094647], [5.111339, -0.0, 4.100923], [-1.018481, 1.526, 4.096309], [9.059832, 0.0, 4.933904], [2.967774, 1.526, 4.910239], [7.663372, -0.0, 1.730337], [1.547739, 1.526, 1.757769], [3.26303, 0.0, 3.811243], [9.378663, 1.526, 3.783811], [10.942727, 0.0, 1.161284], [4.80948, 1.526, 1.154806], [-0.016325, -0.0, 4.380296], [6.116922, 1.526, 4.386775]]}}, {"material": "β-Al₁.₂₅In₀.₅Ga₀.₂₅O₃", "is_an_ordered_model_of_an_alloy": true, "strains_along_the_cell_vectors_in_the_plane_percent": [0.0, 0.0], "principal_strains_in_the_plane_percent": [-0.0, 0.0], "strain_along_the_growth_percent": 0.57, "mean_bonds_A": {"In–O": 2.14, "Al–O": 1.974, "Al–O in tetrahedra": 1.784, "Ga–O in tetrahedra": 1.825}, "electronic_permittivity_r2scan": 3.33, "share_of_exact_exchange": 0.301, "orbitals_of_the_edges_r2scan": {"valence": {"O 2p": 0.969, "Al 3p": 0.019}, "conduction": {"O 2s": 0.271, "O 2p": 0.115, "In 5s": 0.273, "In 5p": 0.021, "Al 3s": 0.17, "Al 3p": 0.009, "Ga 4s": 0.14}}, "gap_eV": {"r²SCAN": 3.263, "HSE06": 4.335, "dielectric-dependent hybrid": 5.579, "that hybrid with spin–orbit coupling": 5.581}, "structure_before_relaxing_A": {"symbols": ["O", "O", "O", "O", "O", "O", "O", "O", "O", "O", "O", "O", "In", "Al", "In", "Al", "Al", "Al", "Al", "Ga"], "cell": [[12.339, 0.0, 0.0], [0.0, 3.052, 0.0], [-1.302535, 0.0, 5.647745]], "positions": [[1.892656, 0.0, 0.621252], [8.062156, 1.526, 0.621252], [5.785393, 0.0, 1.45147], [11.954893, 1.526, 1.45147], [9.635145, 0.0, 2.468064], [3.465645, 1.526, 2.468064], [1.40132, 0.0, 3.17968], [7.57082, 1.526, 3.17968], [5.251073, 0.0, 4.196274], [-0.918427, 1.526, 4.196274], [9.143809, 0.0, 5.026493], [2.974309, 1.526, 5.026493], [7.734744, 0.0, 1.773392], [1.565244, 1.526, 1.773392], [3.301721, 0.0, 3.874353], [9.471221, 1.526, 3.874353], [10.96147, 0.0, 1.157788], [4.79197, 1.526, 1.157788], [0.074995, 0.0, 4.489957], [6.244495, 1.526, 4.489957]]}, "structure_after_relaxing_A": {"symbols": ["O", "O", "O", "O", "O", "O", "O", "O", "O", "O", "O", "O", "In", "Al", "In", "Al", "Al", "Al", "Al", "Ga"], "cell": [[12.339, 0.0, 0.0], [0.0, 3.052, 0.0], [-1.257452, 0.0, 5.680108]], "positions": [[1.682344, 0.0, 0.546495], [8.178203, 1.526, 0.579709], [5.603687, 0.0, 1.433982], [11.922593, 1.526, 1.427704], [9.861002, 0.0, 2.579857], [3.318072, 1.526, 2.239357], [1.226405, 0.0, 3.100037], [7.797437, 1.526, 3.419988], [5.401634, 0.0, 4.196953], [-0.82946, 1.526, 4.246765], [9.408895, 0.0, 5.124836], [2.960213, 1.526, 5.162969], [7.758083, 0.0, 1.904318], [1.420105, 1.526, 1.667965], [3.27981, 0.0, 3.797756], [9.679721, 1.526, 3.995256], [11.041863, 0.0, 1.195815], [4.717259, 1.526, 1.137311], [0.037813, 0.0, 4.479862], [6.349803, 1.526, 4.564146]]}}], "superlattice": {"thicknesses_A": {"β-Al₀.₅Ga₁.₅O₃": 13.9, "β-Al₁.₂₅In₀.₅Ga₀.₂₅O₃": 14.2}, "atoms_held": [1, 4, 7, 10, 13, 16, 19, 21, 23, 25, 26, 28, 31, 34, 37, 39, 41, 44, 46, 48, 51, 53, 54, 56, 58, 60, 63, 66, 69, 72, 75, 78, 80, 82, 85, 88, 91, 93, 95, 98], "structure_before_relaxing_A": {"symbols": ["O", "O", "O", "O", "O", "O", "O", "O", "O", "O", "O", "O", "O", "O", "O", "O", "O", "O", "O", "O", "O", "O", "O", "O", "O", "O", "O", "O", "O", "O", "Al", "Al", "Al", "Ga", "Ga", "Ga", "Al", "Al", "Ga", "Ga", "Ga", "Ga", "Ga", "Ga", "Ga", "Ga", "Ga", "Ga", "Ga", "Ga", "O", "O", "O", "O", "O", "O", "O", "O", "O", "O", "O", "O", "O", "O", "O", "O", "O", "O", "O", "O", "O", "O", "O", "O", "O", "O", "O", "O", "O", "O", "In", "In", "Al", "Al", "In", "In", "In", "Al", "Al", "Al", "Al", "Al", "Al", "Al", "Al", "Al", "Al", "Ga", "Ga", "Ga"], "cell": [[12.339, 0.0, 0.0], [0.0, 3.052, 0.0], [5.663875, 0.0, 28.054222]], "positions": [[1.86657, 0.0, 0.607676], [12.792972, 0.0, 6.149257], [11.380374, 0.0, 11.690838], [7.958628, 1.526, 0.631342], [6.54603, 1.526, 6.172923], [5.133432, 1.526, 11.714504], [5.815063, 0.0, 1.440657], [4.402465, 0.0, 6.982238], [2.989867, 0.0, 12.523819], [11.944883, 1.526, 1.445271], [10.532285, 1.526, 6.986852], [9.119687, 1.526, 12.528433], [9.51031, 0.0, 2.368236], [8.097712, 0.0, 7.909817], [6.685114, 0.0, 13.451398], [3.440239, 1.526, 2.446933], [2.027641, 1.526, 7.988514], [12.954043, 1.526, 13.530095], [1.416093, 0.0, 3.173345], [12.342495, 0.0, 8.714926], [7.486163, 1.526, 3.094647], [6.073565, 1.526, 8.636228], [5.111339, 0.0, 4.100923], [3.698741, 0.0, 9.642504], [11.320519, 1.526, 4.096309], [9.907921, 1.526, 9.63789], [9.059832, 0.0, 4.933904], [7.647234, 0.0, 10.475485], [2.967774, 1.526, 4.910239], [13.894176, 1.526, 10.45182], [7.663372, 0.0, 1.730337], [6.250774, 0.0, 7.271918], [4.838176, 0.0, 12.813499], [1.547739, 1.526, 1.757769], [12.474141, 1.526, 7.29935], [11.061543, 1.526, 12.840931], [3.26303, 0.0, 3.811243], [14.189432, 0.0, 9.352824], [9.378663, 1.526, 3.783811], [7.966065, 1.526, 9.325392], [10.942727, 0.0, 1.161284], [9.530129, 0.0, 6.702865], [8.117531, 0.0, 12.244446], [4.80948, 1.526, 1.154806], [3.396882, 1.526, 6.696387], [14.323284, 1.526, 12.237968], [12.322675, 0.0, 4.380296], [10.910077, 0.0, 9.921877], [6.116922, 1.526, 4.386775], [4.704324, 1.526, 9.928356], [9.861123, 0.0, 17.240501], [8.603671, 0.0, 22.920609], [4.017982, 1.526, 17.273715], [15.09953, 1.526, 22.953823], [13.782466, 0.0, 18.127988], [12.525014, 0.0, 23.808096], [7.762372, 1.526, 18.12171], [6.50492, 1.526, 23.801818], [5.700781, 0.0, 19.273863], [16.782329, 0.0, 24.953971], [11.496851, 1.526, 18.933363], [10.239399, 1.526, 24.613471], [10.662636, 0.0, 14.113935], [9.405184, 0.0, 19.794043], [8.147732, 0.0, 25.474151], [4.894668, 1.526, 14.433886], [15.976216, 1.526, 20.113994], [14.718764, 1.526, 25.794102], [14.837865, 0.0, 15.210851], [13.580413, 0.0, 20.890959], [12.322961, 0.0, 26.571067], [8.606771, 1.526, 15.260663], [7.349319, 1.526, 20.940771], [6.091867, 1.526, 26.620879], [6.506126, 0.0, 16.138734], [5.248674, 0.0, 21.818842], [16.330222, 0.0, 27.49895], [12.396444, 1.526, 16.176867], [11.138992, 1.526, 21.856975], [9.88154, 1.526, 27.537083], [15.936862, 0.0, 18.598324], [14.67941, 0.0, 24.278432], [9.598884, 1.526, 18.361971], [8.341432, 1.526, 24.042079], [12.716041, 0.0, 14.811654], [11.458589, 0.0, 20.491762], [10.201137, 0.0, 26.17187], [6.776952, 1.526, 15.009154], [5.5195, 1.526, 20.689262], [16.601048, 1.526, 26.36937], [6.881642, 0.0, 17.889821], [5.62419, 0.0, 23.569929], [12.896038, 1.526, 17.831317], [11.638586, 1.526, 23.511425], [9.474044, 0.0, 15.49376], [8.216592, 0.0, 21.173868], [6.95914, 0.0, 26.853976], [3.447034, 1.526, 15.578044], [14.528582, 1.526, 21.258152], [13.27113, 1.526, 26.93826]]}, "structure_after_relaxing_A": {"symbols": ["O", "O", "O", "O", "O", "O", "O", "O", "O", "O", "O", "O", "O", "O", "O", "O", "O", "O", "O", "O", "O", "O", "O", "O", "O", "O", "O", "O", "O", "O", "Al", "Al", "Al", "Ga", "Ga", "Ga", "Al", "Al", "Ga", "Ga", "Ga", "Ga", "Ga", "Ga", "Ga", "Ga", "Ga", "Ga", "Ga", "Ga", "O", "O", "O", "O", "O", "O", "O", "O", "O", "O", "O", "O", "O", "O", "O", "O", "O", "O", "O", "O", "O", "O", "O", "O", "O", "O", "O", "O", "O", "O", "In", "In", "Al", "Al", "In", "In", "In", "Al", "Al", "Al", "Al", "Al", "Al", "Al", "Al", "Al", "Al", "Ga", "Ga", "Ga"], "cell": [[12.339, 0.0, 0.0], [0.0, 3.052, 0.0], [5.663875, 0.0, 28.054222]], "positions": [[1.772909, -0.0, 0.494232], [12.792972, 0.0, 6.149257], [11.328928, -0.0, 11.689622], [8.021852, 1.526, 0.71418], [6.54603, 1.526, 6.172923], [5.198737, 1.526, 11.74416], [5.862001, 0.0, 1.436275], [4.402465, 0.0, 6.982238], [3.081808, 0.0, 12.589548], [11.926617, 1.526, 1.474383], [10.532285, 1.526, 6.986852], [9.070739, 1.526, 12.471161], [9.536129, 0.0, 2.388113], [8.097712, 0.0, 7.909817], [6.77578, 0.0, 13.561683], [3.416832, 1.526, 2.439094], [2.027641, 1.526, 7.988514], [12.958088, 1.526, 13.375846], [1.407046, -0.0, 3.146742], [12.342495, 0.0, 8.714926], [7.498657, 1.526, 3.122351], [6.073565, 1.526, 8.636228], [5.105794, -0.0, 4.076164], [3.698741, 0.0, 9.642504], [11.323866, 1.526, 4.12301], [9.907921, 1.526, 9.63789], [9.059832, 0.0, 4.933904], [7.618908, -0.0, 10.465829], [2.967774, 1.526, 4.910239], [13.928535, 1.526, 10.455091], [7.69929, 0.0, 1.802475], [6.250774, 0.0, 7.271918], [4.965973, 0.0, 12.880569], [1.533248, 1.526, 1.676846], [12.474141, 1.526, 7.29935], [10.963991, 1.526, 12.820039], [3.23014, -0.0, 3.805467], [14.189432, 0.0, 9.352824], [9.410583, 1.526, 3.798688], [7.966065, 1.526, 9.325392], [10.949492, -0.0, 1.135941], [9.530129, 0.0, 6.702865], [8.087341, -0.0, 12.23979], [4.8341, 1.526, 1.228986], [3.396882, 1.526, 6.696387], [14.427004, 1.526, 12.214265], [12.322675, 0.0, 4.380296], [10.902478, -0.0, 9.919141], [6.116922, 1.526, 4.386775], [4.721184, 1.526, 9.95027], [9.830285, -0.0, 17.240158], [8.603671, 0.0, 22.920609], [4.075827, 1.526, 17.271937], [15.09953, 1.526, 22.953823], [13.782466, 0.0, 18.127988], [12.51744, -0.0, 23.796659], [7.762372, 1.526, 18.12171], [6.506031, 1.526, 23.815584], [5.700781, 0.0, 19.273863], [16.771757, -0.0, 24.930297], [11.496851, 1.526, 18.933363], [10.247935, 1.526, 24.628387], [10.723004, 0.0, 14.230811], [9.405184, 0.0, 19.794043], [8.162426, 0.0, 25.471605], [4.874205, 1.526, 14.247885], [15.976216, 1.526, 20.113994], [14.69769, 1.526, 25.789938], [14.901231, 0.0, 15.316052], [13.580413, 0.0, 20.890959], [12.361073, 0.0, 26.570276], [8.545399, 1.526, 15.21392], [7.349319, 1.526, 20.940771], [6.077451, 1.526, 26.625082], [6.45112, -0.0, 16.119108], [5.248674, 0.0, 21.818842], [16.269458, -0.0, 27.394296], [12.373995, 1.526, 16.219656], [11.138992, 1.526, 21.856975], [9.896044, 1.526, 27.56605], [15.936862, 0.0, 18.598324], [14.639546, -0.0, 24.276446], [9.598884, 1.526, 18.361971], [8.354371, 1.526, 24.045952], [12.819414, 0.0, 14.902553], [11.458589, 0.0, 20.491762], [10.2297, 0.0, 26.200527], [6.682894, 1.526, 14.977458], [5.5195, 1.526, 20.689262], [16.590026, 1.526, 26.289299], [6.865742, -0.0, 17.881476], [5.62419, 0.0, 23.569929], [12.905693, 1.526, 17.851001], [11.638586, 1.526, 23.511425], [9.434168, -0.0, 15.507843], [8.216592, 0.0, 21.173868], [6.965463, -0.0, 26.825591], [3.549092, 1.526, 15.538369], [14.528582, 1.526, 21.258152], [13.290326, 1.526, 27.010757]]}}, "run_times": ["r²SCAN relaxation of a strained layer in the DFT code, 2 runs (20 atoms): 24 to 30 s each on 16 vCPUs (AMD EPYC).", "r²SCAN bands and permittivity of a strained layer in the DFT code, 2 runs (20 atoms): 119 to 163 s each on 16 vCPUs (Intel Xeon).", "r²SCAN, HSE06, dielectric-dependent hybrid and spin–orbit levels of a strained layer in the DFT code, 2 runs (20 atoms): 60 to 152 s each on 16 vCPUs (AMD EPYC, Intel Xeon).", "r²SCAN relaxation of the superlattice (100 atoms): 81 s on 16 vCPUs (AMD EPYC)."]}